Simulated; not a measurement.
{"series": "Al(CH3CH(CH2)CH3)3* + NiCl2* → Al(CH3CH(CH2)CH3)3Cl* + NiCl* (CH3CH(CH2)CH3 is isobutyl, C4H9), on the clean faces of conductors", "what_changes": "the face", "about": "These values are gathered from the members' own records, and the series may have further members that aren't given here. A pair of members is compared in the methods that have both. The methods disagree on it if two put it in opposite orders, each by more than any stated margin, and it's otherwise too close to tell if one is within that margin. Signs are counted likewise. A percentage is null where the mean size is within the margin. Agreement between methods doesn't show that they're right.", "quantities": [{"quantity": "the reaction's energy, in eV", "methods_and_checks": ["Plane-wave PAW DFT. rev-vdW-DF2 made the structures and vibrations, from starts that learned potentials proposed, and r²SCAN+rVV10, optB88-vdW and RPBE are single points on those structures. optB88-vdW is close kin to rev-vdW-DF2, so their agreement shows little, and RPBE has no dispersion, so it binds large fragments too weakly. A star marks what is adsorbed. Each fragment is alone in its cell on a clean face, where a film that grows is crowded and rough. Energies are electronic, with no zero-point energy unless they say so. Against 9 binding energies of H, O and small molecules on Ru, Rh and Ir, derived from measurements, the mean absolute error was 0.33 eV (29% of the mean size) in rev-vdW-DF2, 0.49 (43%) in r²SCAN+rVV10, 0.33 (29%) in optB88-vdW and 0.29 (25%) in RPBE. In rev-vdW-DF2, all of them were too strong. RPBE's error is mostly that of NH₃ and two alkanes, which it binds too weakly or not at all. In rev-vdW-DF2, 7 differences between them of over 0.2 eV (0.61 on average) were 25% off, and 100% had the right sign. So rev-vdW-DF2 missed our pass mark (0.2 eV and 25%, with differences under 50% off and 85% right in sign). Trends between faces are barely tested. No measured case had a halogen, a precursor or a large ligand, or was on Mo or a compound. In all 26 whole reactions that were checked against tabulated enthalpies (of metal halides, carbonyls and RuO₄), all four methods put the way from the gaseous precursor to the film too far uphill, by a mean 1.6 to 1.9 eV a molecule (47% to 57% of the mean size). Their spread doesn't show this error, and how it's shared among the steps is unknown."], "members": [{"member": "NiAl(100)", "rev-vdW-DF2": 0.17, "r²SCAN+rVV10": 0.23, "optB88-vdW": 0.11, "RPBE": -0.12}, {"member": "NiAl(110)", "rev-vdW-DF2": 0.2, "r²SCAN+rVV10": 0.32, "optB88-vdW": 0.05, "RPBE": 0.18}, {"member": "Ni₂Al₃(10-11)", "rev-vdW-DF2": -0.06, "r²SCAN+rVV10": 0.06, "optB88-vdW": -0.16, "RPBE": -0.35}]}, {"quantity": "the barrier, as the rise from the reactants to the highest of them, the top and the products, in eV"}]}